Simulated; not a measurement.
{"formula": "Cu2MgSiSe3S", "space_group": "Cm", "property": "point defect", "of": {"defect": "Li on Mg's site"}, "method": {"name": "HSE06 supercell at one k-point, with the atoms held where r²SCAN left them after a search in PBEsol, and corrected for its size", "program": "VASP 6.6.1, with our DFT code for the band gap and the permittivities, and pydefect 0.10.1 for the correction", "known_error": "Only two deep acceptors' levels were checked, which were 0.06 and 0.13 eV deeper than measured."}, "notes": ["Charges from +1 to −1 were calculated, in a supercell of 48 atoms whose images lie 10.3 Å apart. There, at one mean-value k-point, away from Γ, VASP relaxed eight defect structures with PBEsol, and then, with r²SCAN, the best at each charge that the defect held. A relaxation stops, often at its first step in the second functional, once it is predicted to gain under 4 meV more in the first or 8 meV in the second, and that gain is counted. One that runs out of steps may have up to 50 meV left. The size correction (after Kumagai and Oba) uses a static permittivity of 8.8 to 9.1 by axis.", "Only the nearest neighbours are listed, so longer bonds may be left out.", "A shallow level's depth isn't the hybrid's own, since the model takes its mass and permittivity from the study in r²SCAN.", "The remaining notes are on the crystal's structure and ground state.", "r²SCAN puts Cu's and Ag's filled d levels too high, so such a compound's gap is typically 0.6 to 1.1 eV too narrow, and can close."], "caution": "Some of these results are doubtful; see the notes after them.", "structure": {"cell": {"a": 7.922, "b": 7.937, "c": 6.629, "beta": 126.18}, "sites": [["Cu", "4b", 0, 0.2359, 0], ["Mg", "2a", 0.4812, 0, 0.4739], ["Si", "2a", 0.9988, 0, 0.4828], ["Se", "2a", 0.6395, 0, 0.2252], ["Se", "4b", 0.1235, 0.2298, 0.7423], ["S", "2a", 0.0955, 0, 0.2384]], "relaxed_in": "r²SCAN", "starting_structure": "a calculated one from the Open Quantum Materials Database"}, "values": {"host_band_gap_eV": 2.22, "stable_charges": [0, -1], "transition_levels": [{"charges": "0/-1", "above_valence_band_eV": 0.14, "below_conduction_band_eV": 2.08, "kind": "shallow acceptor"}]}, "ground_state": {"method": "r²SCAN", "program": "our DFT code", "energy_above_hull_meV_per_atom": 20, "magnetic_order": "none"}, "notes_on_the_results": {"notes": ["VASP then ran HSE06 on two of the defect's structures and on the perfect cell, with the atoms held. Those are the states that were stable in r²SCAN or might become so, and the hybrid hasn't tested any other charge. The valence-band top is the perfect cell's highest level, moved by r²SCAN's step from its k-point to the true top, and the gap of 2.2 eV is HSE06's by our DFT code.", "As the Fermi level rises through the gap, the defect's charge goes from 0 to −1. (0/−1) is shallow: no deeper state of its hole was found, and a hydrogen-like model with a calculated band mass of 0.85 free-electron masses binds it by roughly 0.14 eV. No positive state was found to be stable in the gap.", "Counting from the valence-band top, the study from r²SCAN's energies, in the same gap, has (0/−1) shallow, about 0.14 eV from the valence-band top by a hydrogen-like model.", "At a charge of −1, it has 1 S at 2.44 Å and 3 Se at 2.54 Å, where Mg had 1 S at 2.48 Å and 3 Se at 2.59 Å.", "In HSE06 some of the charge is in a band at a charge of 0, so that state is left out.", "These further numbers aren't settled. A state at a charge of 0 isn't counted, since some of the charge is in a band. If it is counted, then by HSE06's own states, at 0 and −1, (0/−1) lies 0.21 eV above the valence-band top. The energy of so spread a hole depends on the cell. At its one k-point, the perfect crystal's highest filled level lies 0.16 eV below the valence-band top, and the hole gains up to 0.13 eV by exchange with itself."]}, "run_times": {"this_property": ["Our DFT code, r²SCAN single point (8 atoms, 60 k-points): 13 s on 4 vCPUs (AMD EPYC).", "Our DFT code, HSE06 single point with band energies (8 atoms, 100 k-points, bands at 3 k-points): 94 s on 16 vCPUs (AMD EPYC).", "Our DFT code, r²SCAN single point with band energies (8 atoms, 5×5×5 k-mesh, bands at 4 k-points): 16 s on 4 vCPUs (AMD EPYC).", "Our DFT code, r²SCAN DFPT Γ-point phonons, permittivity and Born charges with their ground state (8 atoms, 128 k-points, further k-points of its own for the field's response): 67 s on 16 vCPUs (AMD EPYC).", "pydefect, finite-size charge corrections, 8 runs: 2 s each on 4 vCPUs (AMD EPYC), summing to 16 s.", "Its runs, timed or not, include those on the perfect crystal, and the semilocal search for the defect's structures."]}}